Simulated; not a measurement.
{"formula": "HgZn2Se3", "space_group": "Cc", "property": "surface energy and band edges", "of": {"face": "(3 3 -1)", "terminations": ["Se, with HgZn2Se2 at 0.16 Å beneath it as cut", "HgZn2Se2, with Se at 0.16 Å beneath it as cut"]}, "method": {"name": "r²SCAN+rVV10 on a slab, with HSE06 for the band edges that are marked so", "program": "dft", "known_error": "In our tests on ten faces, ionisation energies were on average 0.4 eV off in HSE06 and 0.8 in r²SCAN, and up to 1.1 and 1.7 too low (MgO), and seven faces' affinities 0.3 and 0.4 eV off on average, and up to 0.9 and 1.2; the surface energy is untested."}, "notes": ["The cut breaks 5.6 Zn–Se (2.43 to 2.46 Å) and 2.8 Hg–Se (2.65 to 2.66 Å) bonds per nm², for the two new faces together.", "The slab's two sides differ, so its energy and stress are their means, and any pair of numbers is in the order of the terminations.", "The slab is bare and stoichiometric. A learned potential (PET-OMat) chose its cut and starting positions, from which r²SCAN+rVV10 relaxed it, with its middle held. A reconstruction may have been missed.", "The remaining notes are on the crystal's structure and ground state.", "Without spin–orbit coupling, a narrow gap in r²SCAN+rVV10 of a compound of Sb, Te, Hg or Tl can be too wide as well as too narrow.", "With spin–orbit coupling a gap in r²SCAN+rVV10 is usually too narrow, so it needn't be nearer the real one than the gap without."], "values": {"mean_surface_energy_J_per_m2": 0.46, "ionisation_energy_eV": [5.75, 5.76], "electron_affinity_eV": [4.88, 4.89], "ionisation_energy_hse06_eV": [6.05, 6.05], "electron_affinity_hse06_eV": [4.61, 4.61], "mean_tensile_surface_stress_averaged_over_directions_N_per_m": 0.3, "outer_atoms_move_out_from_slab_middle_A": [{"Se": 0.2}, {"Zn": {"least": -0.56, "greatest": -0.45}, "Hg": -0.5, "Se": 0.19}]}, "structure": {"cell": {"a": 7.094, "b": 12.335, "c": 7.073, "beta": 109.09}, "sites": [["Hg", "4a", 0, 0.0873, 0], ["Zn", "4a", 0.0025, 0.417, 0.0037], ["Zn", "4a", 0.0034, 0.2545, 0.5056], ["Se", "4a", 0.1055, 0.4184, 0.3698], ["Se", "4a", 0.1379, 0.2629, 0.8726], ["Se", "4a", 0.1405, 0.0947, 0.3961]], "relaxed_in": "r²SCAN+rVV10", "starting_structure": "a calculated one from the Alexandria database", "slab": {"atoms": 96, "thickness_A": 16.4, "surface_cell": {"a": 7.11, "b": 20.05, "gamma": 90.2}}}, "ground_state": {"method": "r²SCAN+rVV10", "program": "dft", "energy_above_hull_meV_per_atom": 15, "magnetic_order": "none"}, "notes_on_the_results": {"notes": ["The values leave out spin–orbit coupling, which takes the crystal's gap from 0.87 to 0.76 eV, and can move both band edges."]}, "run_times": {"this_property": ["The learned potential PET-OMat, first guess at the structure, which DFT may not use (12 atoms): 9 s on 4 vCPUs (AMD EPYC).", "The learned potential PET-OMat, screening and relaxations of candidate slabs, 4 runs (at most 128 atoms): from 47 s (1 face) to 4.0 min (14 faces) on 16 vCPUs, summing to 8.6 min.", "r²SCAN+rVV10 relaxation in a fixed cell, 6 runs (cell with vacuum): from 53 s (24 atoms, 16 k-points, 5 steps) to 5.5 min (96 atoms, 8 k-points, 4 steps) on 16 vCPUs (AMD EPYC), summing to 13 min.", "r²SCAN+rVV10 single point, 17 runs: from 19 s (12 atoms, 136 k-points) to 3.3 min (96 atoms, 8 k-points, cell with vacuum) on 16 vCPUs (AMD EPYC), summing to 27 min.", "r²SCAN+rVV10 single point, 3 runs: from 43 s (12 atoms, 96 k-points) to 63 s (24 atoms, 9 k-points, cell with vacuum) on 4 vCPUs (AMD EPYC), summing to 2.5 min.", "r²SCAN+rVV10 single point with band energies, 3 runs (cell with vacuum): from 2.1 min (36 atoms, 16 k-points, bands at 20 k-points) to 5.6 min (96 atoms, 9 k-points, bands at 12 k-points) on 16 vCPUs (AMD EPYC), summing to 13 min.", "r²SCAN+rVV10 single point with band energies (12 atoms, 4×4×4 k-mesh, bands at 1 k-point): 27 s on 4 vCPUs (AMD EPYC).", "HSE06 single point (12 atoms, 4×4×4 k-mesh): 26 s on 16 vCPUs (AMD EPYC).", "HSE06 single point, 2 runs (cell with vacuum): 12 min (24 atoms, 9 k-points) and 83 min (60 atoms, 3 k-points) on 16 vCPUs (AMD EPYC).", "HSE06 single point (60 atoms, 4 k-points, cell with vacuum): 60 min on 32 vCPUs (AMD EPYC).", "Together these used 74 vCPU-hours.", "These runs were for 5 cuts of its faces together."]}}